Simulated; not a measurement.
{"formula": "Mo3Rh5", "space_group": "Cmmm", "property": "optical response and colour of a metal", "method": {"name": "r²SCAN", "program": "dft", "known_error": "In our tests on 21 metals, its reflectance near 633 nm missed the measured one by 4 percentage points in the median, but by 19 to 28 in copper, TiN and AuAl₂, and in an earlier test by 38 in VN."}, "notes": ["The spectrum is that of independent particles, without local fields or spin–orbit coupling. The free electrons' damping isn't calculated, but taken as 0.1 eV. The transitions between bands are smeared by 0.1 eV, and their lifetimes, which would smooth peaks and dips, are left out.", "A reflectance is a flat surface's at normal incidence, and the colour is that of its mirror reflection in daylight. They and ε are means over polarisations. The film is free-standing and has that mean ε, and the sunlight is AM1.5G. The sphere is far smaller than the wavelength, and a value for a range is a mean over photon energy.", "The lowest plasmon is taken as the first energy at which ε₁ rises through zero with an ε₂ under 2, or under 5 if that zero is sharp. The strongest peak of energy loss can lie far higher. Over 8 eV ε₁ often grazes zero, so the plasmon can be many eV wide, and another zero could have counted. Its energy hasn't been tested against measurement."], "values": {"unscreened_plasma_energy_of_free_electrons_eV": 4.95, "least_unscreened_plasma_energy_over_polarisations_eV": 4.81, "polarisation_of_plasmon_and_onset": "none, as they are those of the mean ε", "lowest_plasmon_eV": 9.86, "interband_onset_eV": null, "reflectance_percent": {"450 nm": 69, "550 nm": 69, "633 nm": 71, "650 nm": 71}, "permittivity_at_633_nm": {"ε1": -13, "ε2": 45}, "interband_ε2": {"0.5 eV": 142, "0.75 eV": 98, "1 eV": 93, "1.25 eV": 78, "1.5 eV": 55, "2 eV": 43, "3 eV": 28, "5 eV": 8.1}, "plasmonic_quality_−ε1/ε2_at_633_nm": 0.29, "colour_CIELAB": {"L*": 87, "a*": 1, "b*": 0, "C*": 1}, "sunlight_absorbed_by_an_opaque_piece_percent": 28, "daylight_through_a_10_nm_film_percent": 9, "width_of_hyperbolic_range_eV": 0.0, "absorption_of_a_small_sphere_in_water_um2_per_um3": {"400 to 700 nm": 7.0, "700 to 1350 nm": 2.2}, "mean_interband_ε2_from_800_to_2500_nm": 89}, "structure": {"cell": {"a": 7.678, "b": 7.768, "c": 3.833}, "sites": [["Mo", "2a", 0, 0, 0], ["Mo", "4h", 0.251, 0, 0.5], ["Rh", "2b", 0.5, 0, 0], ["Rh", "4e", 0.25, 0.25, 0], ["Rh", "4j", 0, 0.2469, 0.5]], "relaxed_in": "r²SCAN", "starting_structure": "a calculated one from the Alexandria database"}, "ground_state": {"method": "r²SCAN", "program": "dft", "energy_above_hull_meV_per_atom": 71, "magnetic_order": "none"}, "notes_on_the_results": {"notes": ["The free electrons' plasma energy is 4.95 eV (5.1 along a, 5.0 along b and 4.8 along c). With the transitions between bands, the lowest plasmon lies at 9.86 eV, where the mean ε₁ rises through zero and ε₂, with the free electrons' part, is 1.2.", "The mean ε₂ of the transitions between bands is already over 1 at 0.3 eV, the lowest energy that is looked at, so no onset is given. A clear window, in which it stays under 1 just above the plasmon, is looked for only where the plasmon lies under 5 eV.", "At 633 nm, depending on the polarisation, it reflects 72% along a, 67% along b and 72% along c, a contrast of 5 points.", "The absorption of a small sphere of it in water has no strong, clear peak between 0.5 and 5 eV, but rises to 40 μm² per μm³ by 5 eV. The sphere's plasmon needs ε₁ near −3.5 and a small ε₂.", "From 0.66 eV to 1.11 eV, ε₁ is negative for one polarisation and positive for another, and that is the widest of several such stretches. But to count as hyperbolic it has to be larger in size than ε₂ in both, and no such range is 0.05 eV wide. Within that stretch it comes nearest at 1.00 eV, where ε is −8.5 + 123i along a, −14 + 69i along b and 14 + 95i along c."]}, "run_times": {"this_property": ["r²SCAN single point with independent-particle optics (8 atoms, 512 k-points, 142 bands, k·p interpolation between the k-points): 2.6 min on 4 vCPUs (Intel Xeon)."]}}